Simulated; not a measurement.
{"reaction": "GaCl2(acac) → GaCl2 + acac", "what": "Loss of acac from (acetylacetonato)dichlorogallium as a radical, in the gas", "ligands": {"acac": "acetylacetonato"}, "about": "Each species is calculated as one uncharged molecule in vacuum, in its lowest form found, whatever its form in a real solid, liquid or vapour. Molecules are chosen to fill series, and some have never been made.", "series": ["Loss of acac from MCl2(acac) as a radical, in the gas", "Loss of X from GaCl2X as a radical, in the gas", "Loss of acac from Ga(acac)Z2 as a radical, in the gas"], "method": {"program": "The DFT code, in Gaussian basis sets, with all electrons and scalar relativity (X2C).", "structures": "Shapes, conformers and spins were searched with the learned potential OrbMol-v2. The lowest few of each spin were then relaxed in PBE0-D3(BJ), which also gave the harmonic vibrations. That used x2c-TZVPPall on C and H, and the energies' basis on other atoms.", "energies": "Single points on those structures, each with a search for lower electronic states, in x2c-TZVPPall (quadruple zeta from K on) with added diffuse functions, and with no counterpoise correction. Open shells are unrestricted, and so is a singlet where that lowers it. Each species has the spin that is lowest in ωB97M-V, which is the main method. ωB97M(2) is a double hybrid.", "CCSD(T)": "On restricted Hartree–Fock orbitals, in x2c-TZVPPall, plus MP2's change on going to x2c-QZVPPall with added diffuse functions. Hf to Hg instead have cc-pwCVTZ-PP and cc-pwCVQZ-PP, with core potentials. The valence is correlated, with any shells just under it, and the rest is frozen. It isn't extrapolated to a complete basis.", "thermal_terms": "An ideal gas at 1 bar, of rigid rotors with PBE0-D3(BJ)'s unscaled harmonic vibrations. The entropy of modes under about 100 cm⁻¹ is damped by Grimme's formula. Only one conformer counts, so entropies and free energies of floppy molecules are rough. All the methods share these terms, and the spin–orbit shift.", "charges_and_bond_orders": "Intrinsic charges and spin populations come from the DFT code's own form of intrinsic atomic orbitals, and bond orders are Wiberg–Mayer indices in similar orbitals.", "spin_orbit_coupling": "Only degenerate radicals' first-order lowering is counted, from their PBE0 orbitals, or for a free atom from the DFT code's built-in PBE atom."}, "check_against_measurements": "This reaction counts as unchecked, as the check had too few cases like it. On 36 measured main-group bond enthalpies (nearly all to H, halogens or alkyls, and none of them to Ga or In), ωB97M-V is off by a mean of 10 kJ/mol (3.1%), and passes the marks that were set beforehand.", "check_of_the_search": "Of 139 random reactions that were searched again, with 2.5 times the effort and other random starts, 0 of 263 species and 2 of 32 saddles came out over 4 kJ/mol lower. The largest fall in a barrier was 41 kJ/mol (13%). The reaction enthalpies moved by a mean of 0.1 kJ/mol (0.04%). That leaves out 1 whose repeat hadn't ended.", "products_less_reactants": {"enthalpy_at_298_K_kJ_per_mol": {"ωB97M-V": 430.8, "PBE0-D3(BJ)": 422.4, "r²SCAN-D4": 424.1, "ωB97M(2)": 443.7, "CCSD(T)": 443.3}, "agreement": "The 5 values agree on its sign. They span 21 kJ/mol, or 5% of ωB97M-V's.", "its_parts_kJ_per_mol": {"ωB97M-V electronic energy": 442.6, "spin–orbit shift": 0.0, "PBE0-D3(BJ) zero-point energy": -13.9, "heating to 298 K": 2.1}, "PBE0-D3(BJ)_entropy_at_298_K_J_per_mol_K": 215, "ωB97M-V_Gibbs_energy_at_1_bar_kJ_per_mol": {"298 K": 367, "500 K": 322, "700 K": 278}, "D3(BJ)_dispersion's_part_of_PBE0's_value_kJ_per_mol": 12.4}, "the_broken_bond_in_PBE0-D3(BJ)": {"ligand": "acac", "binds": "by 2 of its 2 possible donor atoms", "distances_Å": {"Ga–O": [1.886, 1.886]}, "sum_of_those_bonds'_orders": 1.02, "ligand's_intrinsic_charge_e": -0.29, "ligand's_Bader_charge_e": -0.61, "electronic_energy_to_part_the_unrelaxed_fragments_kJ_per_mol": 500, "their_relaxation_afterwards_kJ_per_mol": {"the rest": -1, "the ligand": -66}}, "ceilings_on_the_rate": {"method": "A rough ceiling, as no path was searched: the equilibrium constant, times the rate at which the two products would rejoin if every collision of hard spheres 5 Å across did so, and at most kT/h. A barrier to rejoining, a change of spin or the need to line up makes the real rate lower, perhaps by powers of ten. It's the forward rate alone, in the high-pressure limit, so a small molecule at a reactor's pressure can be far slower, and a surface far faster. The rates aren't checked against measurements, and an error of 10 kJ/mol changes one 8-fold at 300 °C. The methods share their entropies, whose error can be tenfold too, and isn't in the spread.", "200 °C": {"log10_of_the_rate_per_s": {"ωB97M-V": -26.5, "PBE0-D3(BJ)": -25.6, "r²SCAN-D4": -25.8, "ωB97M(2)": -27.9, "CCSD(T)": -27.9}, "spread_across_methods_in_powers_of_ten": 2.4, "in_ωB97M-V": {"set_by": "the products' parting", "ΔH_kJ_per_mol": 430, "log10_of_the_prefactor_of_exp(−ΔH/RT)_per_s": 20.9}}, "300 °C": {"log10_of_the_rate_per_s": {"ωB97M-V": -18.2, "PBE0-D3(BJ)": -17.4, "r²SCAN-D4": -17.6, "ωB97M(2)": -19.4, "CCSD(T)": -19.4}, "spread_across_methods_in_powers_of_ten": 1.9, "in_ωB97M-V": {"set_by": "the products' parting", "ΔH_kJ_per_mol": 429, "log10_of_the_prefactor_of_exp(−ΔH/RT)_per_s": 20.9}}, "400 °C": {"log10_of_the_rate_per_s": {"ωB97M-V": -12.4, "PBE0-D3(BJ)": -11.7, "r²SCAN-D4": -11.9, "ωB97M(2)": -13.4, "CCSD(T)": -13.4}, "spread_across_methods_in_powers_of_ten": 1.7, "in_ωB97M-V": {"set_by": "the products' parting", "ΔH_kJ_per_mol": 428, "log10_of_the_prefactor_of_exp(−ΔH/RT)_per_s": 20.8}}}, "species": [{"species": "GaCl2(acac)", "name": "(acetylacetonato)dichlorogallium", "formula": "C5H7Cl2GaO2", "spin": "singlet", "starts_relaxed": {"by the learned potential": 24, "by DFT, until clearly higher": 1}, "in_PBE0-D3(BJ)": {"bonds_to_the_centre": [{"ligand": "Cl", "count": 2, "distances_Å": {"Ga–Cl": 2.129}, "bond_order": 0.93, "relaxed_force_constant_N_per_m": 238, "ligand's_intrinsic_charge_e": -0.34}, {"ligand": "acac", "count": 1, "binds": "by 2 of its 2 possible donor atoms", "distances_Å": {"Ga–O": [1.886, 1.886]}, "sum_of_those_bonds'_orders": 1.02, "ligand's_intrinsic_charge_e": -0.29}], "angles_degrees": {"Cl–Ga–Cl": [120], "Cl–Ga–O": [109, 110], "O–Ga–O": [97]}, "centre's_charge_e": {"intrinsic": 0.98, "Bader": 1.81}, "dipole_moment_D": 6.73, "highest_filled_level_eV": -7.82, "orbital_gap_eV": 5.47, "zero_point_energy_kJ_per_mol": 304.9, "entropy_at_298_K_J_per_mol_K": 460, "strongest_harmonic_infrared_bands_[cm⁻¹,km/mol]": [[443, 96], [1433, 244], [1475, 90], [1588, 535], [1640, 586]], "atoms_Å": "Ga 0.000 0.000 0.000; Cl 0.984 -0.221 -1.875; Cl 0.846 1.265 1.490; C -1.545 -3.536 1.531; C -1.514 -2.176 0.923; O -0.343 -1.700 0.741; C -2.704 -1.525 0.599; C -2.795 -0.258 0.024; C -4.129 0.332 -0.282; O -1.801 0.483 -0.283; H -1.028 -3.506 2.492; H -0.988 -4.223 0.891; H -2.558 -3.905 1.671; H -3.627 -2.044 0.807; H -4.947 -0.328 -0.007; H -4.180 0.557 -1.349; H -4.226 1.281 0.249"}}, {"species": "GaCl2", "name": "gallium dichloride", "formula": "Cl2Ga", "spin": "doublet", "⟨S²⟩_in_ωB97M-V": 0.754, "starts_relaxed": {"by the learned potential": 8, "by DFT, until clearly higher": 3}, "in_PBE0-D3(BJ)": {"bonds_to_the_centre": [{"ligand": "Cl", "count": 2, "distances_Å": {"Ga–Cl": 2.154}, "bond_order": 1.04, "relaxed_force_constant_N_per_m": 208, "ligand's_intrinsic_charge_e": -0.29}], "angles_degrees": {"Cl–Ga–Cl": [119]}, "centre's_charge_e": {"intrinsic": 0.58, "Bader": 1.1}, "centre's_intrinsic_spin_population": 0.69, "dipole_moment_D": 1.74, "highest_filled_level_eV": -7.15, "orbital_gap_eV": 2.98, "zero_point_energy_kJ_per_mol": 5.3, "entropy_at_298_K_J_per_mol_K": 302, "strongest_harmonic_infrared_bands_[cm⁻¹,km/mol]": [[113, 4], [363, 22], [412, 102]], "atoms_Å": "Ga 0.000 0.000 0.000; Cl -2.016 -0.518 0.554; Cl 1.107 -1.304 -1.309"}}, {"species": "acac", "name": "the neutral radical of the acetylacetonato ligand", "formula": "C5H7O2", "smiles": "CC(=O)C=C(C)[O]", "spin": "doublet", "⟨S²⟩_in_ωB97M-V": 0.77}], "run_times": ["search over shapes, conformers and spins, with the learned potential OrbMol-v2, 3 runs (3 to 17 atoms): 12 to 67 s each on 4 vCPUs (AMD EPYC).", "PBE0-D3(BJ) relaxations and vibrations, in the DFT code (17 atoms): 293 s on 8 vCPUs (AMD EPYC).", "single points in four functionals, with PBE0's charges and bond orders, in the DFT code (17 atoms): 177 s on 8 vCPUs (AMD EPYC).", "PBE0-D3(BJ) relaxations and vibrations, in the DFT code, 2 runs (3 to 14 atoms): 62 to 71 s each on 4 vCPUs (AMD EPYC).", "single points in four functionals, with PBE0's charges and bond orders, in the DFT code, 2 runs (3 to 14 atoms): 21 to 60 s each on 4 vCPUs (AMD EPYC).", "CCSD(T) in a triple-zeta basis, and MP2 in a quadruple-zeta one, in the DFT code (17 atoms): 433 s on 32 vCPUs (AMD EPYC).", "CCSD(T) in a triple-zeta basis, and MP2 in a quadruple-zeta one, in the DFT code (3 atoms): 15 s on 4 vCPUs (AMD EPYC).", "CCSD(T) in a triple-zeta basis, and MP2 in a quadruple-zeta one, in the DFT code (14 atoms): 330 s on 16 vCPUs (AMD EPYC).", "PBE0-D3(BJ) single points of the two unrelaxed fragments, in the DFT code (14 atoms): 18 s on 4 vCPUs (AMD EPYC)."]}